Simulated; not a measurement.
{"formula": "ScPd4Au5", "space_group": "P-1", "property": "relaxed structure and formation energy", "method": {"name": "r²SCAN", "program": "dft", "known_error": "On alloys and other crystals with few anions or none in our tests, it missed measured formation enthalpies by 0.05 eV per atom and volumes by 1.5% on average. Its competing phases and elements may have used any of our builds. Put on one zero, their energies agreed within 0.13 meV per atom in nine of ten, but about one magnetic run in fifty ended in another state."}, "notes": ["A learned potential took the relaxation's first steps, and DFT finished it. No distortion of lower symmetry was looked for, except any that an order of spins or orbitals brings, so the crystal may be unstable against one.", "The values with spin–orbit coupling rest on a further run, with no atom moved. All the others leave it out.", "The hull is built from a list of measured and predicted phases of these elements, in the same method. Most of those were relaxed by a learned potential and then loosely by DFT, which in a few left the potential's cell as it was.", "In our tests the cohesive energies of 22 transition metals missed by 0.4 eV per atom on average, and a compound carries its elements' errors in proportion.", "The states at the Fermi level are averaged over about 0.1 eV.", "A label such as Pd1 counts that element's sites, in the structure's order.", "The formation energy is relative to hcp Sc (ferromagnetic in r²SCAN, unlike the real metal; the moments lower that metal by about 40 meV per Sc atom), fcc Pd (ferromagnetic in r²SCAN, unlike the real metal; the moments lower that metal by about 10 meV per Pd atom) and fcc Au.", "Our list of phases has no other structure of this formula, so none was compared."], "values": {"formation_energy_eV_per_atom": -0.409, "energy_above_hull_meV_per_atom": 15, "cohesive_energy_eV_per_atom": 4.16, "band_gap_eV": 0.0, "states_at_fermi_level_per_eV_per_atom": 0.3, "unenhanced_sommerfeld_coefficient_mJ_per_K2_per_mol_of_atoms": 0.71, "density_g_per_cm3": 14.62, "volume_Å3_per_atom": 16.53, "magnetic_order": "none", "formation_energy_with_spin_orbit_eV_per_atom": -0.416, "band_gap_with_spin_orbit_eV": 0.0, "states_at_fermi_level_with_spin_orbit_per_eV_per_atom": 0.31, "dimensions_of_bonding": 3, "is_polar": false, "nearest_neighbours_Å": {"Sc–Pd": 2.77, "Pd–Au": 2.8, "Au–Au": 2.84}, "neighbours": {"Sc": "6 Pd (2 at 2.77, 2 at 2.82 and 2 at 2.86 Å) and 6 Au (2 at 2.86, 2 at 2.88 and 2 at 2.92 Å) [cuboctahedron]", "Pd1": "1 Sc at 2.77 Å, 8 Au at 2.82 to 2.89 Å and 3 Pd (1 at 2.89, 1 at 2.93 and 1 at 2.95 Å) [cuboctahedron]", "Pd2": "7 Au at 2.80 to 2.89 Å, 2 Sc at 2.82 and 2.86 Å and 3 Pd (1 at 2.89, 1 at 2.92 and 1 at 2.93 Å) [cuboctahedron]", "Au1": "6 Au (4 at 2.84 and 2 at 2.85 Å), 2 Sc at 2.86 Å and 4 Pd (2 at 2.88 and 2 at 2.89 Å) [cuboctahedron]", "Au2": "7 Pd at 2.80 to 2.89 Å, 4 Au at 2.84 to 2.92 Å and 1 Sc at 2.92 Å [cuboctahedron]", "Au3": "6 Pd at 2.81 to 2.89 Å, 5 Au at 2.84 to 2.93 Å and 1 Sc at 2.88 Å [cuboctahedron]"}, "lowest_mixture_of_other_formulas": [{"formula": "ScPd3Au2", "space_group": "Cmmm", "share_of_atoms": 0.565, "formation_energy_eV_per_atom": -0.645, "structure_is_from": "Alexandria"}, {"formula": "Pd3Au8", "space_group": "C2/m", "share_of_atoms": 0.388, "formation_energy_eV_per_atom": -0.099, "structure_is_from": "Alexandria"}, {"formula": "ScPd2Au5", "space_group": "Pbam", "share_of_atoms": 0.047, "formation_energy_eV_per_atom": -0.454, "structure_is_by_analogy": true}], "energy_above_that_mixture_meV_per_atom": 15}, "structure": {"cell": {"a": 4.88, "b": 5.715, "c": 6.449, "alpha": 76.22, "beta": 74.9, "gamma": 75.72}, "sites": [["Sc", "1a", 0, 0, 0], ["Pd", "2i", 0.1965, 0.2948, 0.6073], ["Pd", "2i", 0.3966, 0.1012, 0.2004], ["Au", "1c", 0, 0.5, 0], ["Au", "2i", 0.2033, 0.8012, 0.5967], ["Au", "2i", 0.399, 0.6056, 0.1993]], "relaxed_in": "r²SCAN", "before_relaxation": {"source": "a calculated one from the Alexandria database", "space_group": "P-1", "cell": {"a": 4.942, "b": 5.77, "c": 6.478, "alpha": 76.39, "beta": 75.22, "gamma": 75.51}, "sites": [["Sc", "1a", 0, 0, 0], ["Pd", "2i", 0.1962, 0.2948, 0.6068], ["Pd", "2i", 0.3964, 0.101, 0.2], ["Au", "1c", 0, 0.5, 0], ["Au", "2i", 0.2033, 0.8011, 0.5969], ["Au", "2i", 0.3993, 0.6049, 0.1993]]}}, "notes_on_the_results": {"notes": ["The relaxed crystal is itself among the listed phases, one from Alexandria.", "No lower state came from starting with parallel spins."]}, "run_times": {"relaxation_and_ground_state": ["The learned potential PET-MAD, first guess at the structure, which DFT may not use (10 atoms): 14 s on 4 vCPUs (AMD EPYC).", "r²SCAN single point, 5 runs (10 atoms): from 21 s (210 k-points, light settings) to 82 s (210 k-points, spin-polarised, light settings) on 4 vCPUs, summing to 3.8 min.", "r²SCAN relaxation (10 atoms, 240 k-points, 5 steps): 70 s on 4 vCPUs (Intel Xeon 6975P-C).", "r²SCAN single point with band energies (10 atoms, 288 k-points, bands at 664 k-points): 95 s on 4 vCPUs (Intel Xeon 6975P-C).", "r²SCAN single point with density of states (10 atoms, 120 k-points, 960-point k-mesh for the density of states): 20 s on 16 vCPUs (Intel Xeon).", "r²SCAN+SOC single point with density of states (10 atoms, 120 k-points, 960-point k-mesh for the density of states): 83 s on 16 vCPUs (Intel Xeon).", "Together these used 55 vCPU-minutes."]}}